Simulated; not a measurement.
{"material": "amorphous SiO₂/largely crystalline HfO₂ with an oxide layer of 75% P and 25% Nb", "family": "dipole layers between amorphous silica and largely crystalline hafnia", "design": {"dopant": "Nb", "codopant": "P", "share": 75}, "added_cations_1e14_per_cm2": {"Nb": 1.81, "P": 5.44}, "method": "Learned potentials made this structure. NEP89 quenched the two films, and PET-MAD relaxed them, and then, with every mass set to 25 u, melted the middle of the stack at 5000 K, held it at 3200 K for 4.5 ps, cooled it to 1400 K in 9 ps and then to 100 K, and relaxed it. r²SCAN at 500 eV (PAW, Γ point, dipole correction) then relaxed it for up to 12 steps, towards 0.12 eV/Å. Atoms tagged 0 stayed where the potentials put them, and those tagged 2 moved as one body. The undoped stacks' and crystalline oxides' values were calculated beforehand in the DFT code, with the same PAW files. A threshold shift is the vacuum step of a blank, which is the same stack with a layer of HfO₂, less this stack's. Each film's order is measured by the strongest Bragg peak of its outermost 12 cations, which is 1 in a perfect crystal. With only that many atoms, even a glass has a sizeable peak by chance. They are mostly atoms that are held during the melt, so either film can be less ordered nearer the layer. A cell counts only if a chain of bonds to oxygen joins the silica to the hafnia. By our own rule, a bond is within 1.25 times the sum of two covalent radii, or 3.1 Å for Ag, Cd, Hg, Tl, Pb, Bi and Po. This test wasn't applied to the blank's cells, or to those of the check against measurements. In trials with P alone, no chain of bonds joined the silica to the hafnia in 3 of 16 cells. The shift of such a cell is that of two separate faces with the oxide between them, and not of a bonded gate stack.", "check_against_measurements": "This method missed its check: for six elements, differences between mean shifts were 0.32 V off, where 0.25 was allowed and predicting no change gives 0.44. That supports a large change's direction, and not its size. The other quantities are unchecked. No measured shift was compared for Nb. No measured shift was compared for P.", "limits": "There is no silicon channel, gate metal or fixed charge, and the layer was put at the interface by hand. The potentials have no explicit long-range electrostatics. PET-MAD's energies favour large dipoles more than r²SCAN's do, so it probably exaggerates differences between layers. The slab's free faces can set its gap. The melt's height is fixed by an assumed volume for each oxide, which the added thickness mostly repeats.", "zero_of_the_shifts": "The blank only adds HfO₂ to HfO₂, which should shift nothing, yet its vacuum step lies 0.26 ± 0.05 V from that of the stack with no layer, for an unknown cause. So the zero of these shifts is unsure by about that much, and those from the blank were mostly more negative than the measured ones.", "threshold_shift_of_all_cells_V": {"mean": -0.595, "standard_error": 0.086, "cells": 114, "mean_from_the_stack_with_no_layer": -0.318}, "r2SCAN": {"vacuum_step_hafnia_less_silica_eV": -1.169, "slab_gap_eV": 3.161, "highest_filled_state_shares": {"O": 0.95, "Si": 0.0, "Hf": 0.05, "Nb": 0.0, "P": 0.0}, "lowest_empty_state_shares": {"O": 0.32, "Si": 0.02, "Hf": 0.01, "Nb": 0.64, "P": 0.02}, "threshold_shift_V": 0.115, "largest_force_left_eV_per_angstrom": 0.058, "dopants": {"Nb": {"effective_coordination_number": 4.42, "oxygen_bond_angstrom": 1.902, "share_of_its_oxygens_on_Si": 0.2, "share_of_its_oxygens_on_Hf": 0.5}, "P": {"effective_coordination_number": 3.9, "oxygen_bond_angstrom": 1.54, "share_of_its_oxygens_on_Si": 0.09, "share_of_its_oxygens_on_Hf": 0.68}}, "strongest_Bragg_peak_of_the_outermost": {"Hf": 1.0, "Si": 0.68}, "fewest_bonds_to_cut_to_part_the_films": 4, "Si_O_Si_bridges": 46, "oxygens_on_one_Si": 4, "O_O_bonds": 0}, "structure_from_the_learned_potentials": {"cell_angstrom": [10.5, 10.5, 30.0], "elements": "O Si O O O Si Si Si Si O O Si O O Si O O Si O O O Si O O O O O Si Si Si O O O O O Si O Si O Si O O O Si Si O O O Si Si O O Si O Si O O O O O O Si O O Si O O O O O O Si Hf O O Hf O Hf O Hf O O Hf O Hf O O O O O Hf Hf Hf O O Hf O O O Hf O Hf O Hf O O O O Hf Hf Hf Hf O Hf O O O Hf O O O O O Hf O Hf O O O O Hf O O O O Hf O O O O O Hf O O O Nb O O O O O O O P P O O O O O P O O P O P P O O O O Nb", "tags": "0001011010000111101011011110001101000101110000011001111010000110010101112222112111222211111122212211222211112211122221122121221111122111212222111111111111111111111111111111", "positions_angstrom": [[9.705, 2.914, 5.12], [5.353, 4.503, 6.531], [2.316, 9.972, 5.645], [6.468, 3.465, 10.276], [0.91, 6.389, 7.461], [8.875, 6.197, 11.875], [5.069, 10.294, 11.516], [0.956, 6.766, 5.862], [1.076, 6.953, 11.352], [6.154, 0.969, 7.727], [7.594, 1.298, 5.558], [10.492, 2.656, 8.271], [0.578, 3.699, 7.175], [7.58, 8.513, 10.141], [5.206, 2.562, 10.714], [1.302, 7.211, 9.769], [2.026, 10.011, 10.039], [9.18, 1.547, 5.897], [5.164, 10.009, 9.91], [6.654, 5.392, 6.152], [1.902, 2.948, 11.392], [2.071, 9.722, 11.637], [1.204, 1.643, 8.648], [0.76, 0.004, 12.273], [7.71, 7.209, 12.431], [5.617, 1.328, 11.679], [8.814, 4.642, 12.407], [7.882, 5.614, 7.157], [3.874, 9.891, 6.182], [2.011, 6.292, 8.646], [10.189, 7.12, 12.18], [6.281, 6.206, 9.767], [5.508, 2.968, 6.014], [1.144, 5.326, 11.468], [10.183, 0.298, 5.547], [0.75, 9.684, 6.11], [4.953, 0.424, 5.479], [7.654, 7.065, 9.448], [9.308, 1.839, 7.495], [1.286, 4.085, 10.407], [10.01, 0.223, 10.01], [4.336, 3.623, 11.538], [0.666, 5.363, 5.038], [6.073, 1.426, 6.161], [3.725, 6.947, 6.344], [9.153, 5.271, 6.313], [5.13, 4.514, 8.152], [2.216, 4.786, 9.246], [8.644, 3.105, 12.953], [10.303, 4.247, 5.854], [4.221, 5.457, 5.886], [10.411, 3.532, 9.673], [0.877, 0.107, 9.082], [8.673, 9.799, 12.134], [6.325, 4.673, 9.225], [3.804, 10.355, 7.746], [9.162, 1.877, 12.004], [2.442, 7.147, 5.408], [4.506, 8.368, 6.107], [0.769, 9.697, 7.744], [0.193, 8.203, 5.645], [7.524, 8.709, 11.779], [6.061, 9.244, 12.218], [7.91, 7.113, 7.808], [4.909, 0.551, 8.696], [2.039, 8.123, 11.926], [7.689, 4.542, 8.378], [4.437, 1.932, 9.431], [3.37, 6.848, 7.94], [3.542, 10.264, 12.114], [8.801, 6.201, 10.241], [9.777, 0.377, 11.627], [0.938, 6.518, 24.523], [0.93, 2.516, 22.955], [0.938, 5.041, 23.139], [4.436, 1.264, 24.535], [5.102, 7.921, 19.669], [2.426, 0.282, 20.087], [2.688, 5.367, 24.955], [0.734, 2.915, 20.534], [9.892, 5.863, 17.222], [0.42, 0.858, 20.662], [6.186, 3.927, 23.429], [6.188, 0.116, 24.962], [0.935, 1.261, 24.535], [7.934, 10.294, 23.141], [7.961, 1.29, 20.17], [6.845, 3.314, 18.311], [2.445, 9.097, 21.209], [1.782, 1.92, 18.858], [2.242, 5.978, 15.18], [4.465, 2.881, 20.888], [7.937, 6.517, 24.526], [4.433, 7.765, 22.948], [0.936, 10.296, 23.134], [7.926, 3.259, 20.185], [2.685, 2.558, 24.91], [7.932, 2.517, 22.95], [2.639, 6.148, 21.771], [1.011, 0.858, 17.312], [6.189, 7.807, 24.903], [7.936, 1.266, 24.534], [4.437, 10.292, 23.146], [2.686, 3.926, 23.434], [2.277, 4.865, 16.729], [5.538, 9.915, 18.59], [4.169, 1.095, 20.253], [8.113, 5.401, 19.661], [6.186, 9.179, 23.431], [9.686, 9.182, 23.42], [4.01, 8.476, 17.865], [2.994, 5.066, 18.5], [4.37, 4.757, 20.002], [4.437, 6.512, 24.53], [2.68, 7.81, 24.9], [9.679, 2.562, 24.911], [7.932, 7.767, 22.94], [1.431, 7.338, 20.902], [2.571, 3.298, 21.312], [9.688, 5.372, 24.953], [4.436, 5.041, 23.14], [4.628, 2.7, 14.069], [9.687, 7.812, 24.89], [4.488, 6.502, 21.054], [4.433, 2.513, 22.95], [2.685, 9.178, 23.426], [4.39, 6.088, 15.226], [9.606, 3.772, 21.335], [9.566, 8.889, 21.273], [6.407, 6.477, 21.382], [8.187, 7.145, 20.879], [9.688, 0.118, 24.951], [6.187, 5.366, 24.954], [9.677, 3.256, 18.919], [4.384, 6.362, 17.683], [9.257, 10.399, 19.969], [2.682, 0.115, 24.954], [6.281, 3.569, 21.313], [7.936, 5.044, 23.138], [0.939, 7.766, 22.937], [6.183, 2.558, 24.904], [9.685, 3.929, 23.434], [10.017, 0.01, 18.148], [2.795, 7.034, 19.354], [6.324, 2.851, 15.912], [3.093, 3.312, 12.929], [7.084, 3.028, 13.506], [3.711, 9.347, 15.967], [2.205, 7.67, 16.775], [0.492, 2.502, 16.232], [1.303, 9.973, 15.827], [7.581, 8.65, 19.527], [6.082, 9.61, 21.213], [6.068, 2.212, 14.431], [5.936, 3.692, 17.175], [10.154, 6.691, 20.176], [2.505, 9.898, 18.358], [2.88, 4.972, 13.492], [6.314, 0.782, 14.474], [2.048, 7.964, 14.441], [5.289, 6.386, 16.411], [1.599, 2.56, 14.049], [5.849, 7.767, 16.549], [2.298, 8.813, 15.684], [1.244, 4.705, 19.455], [6.09, 9.148, 19.784], [0.466, 3.218, 14.877], [6.318, 5.19, 16.652], [0.596, 4.73, 14.81], [4.477, 3.632, 17.529], [9.561, 2.887, 14.298], [9.887, 5.2, 18.808]]}, "structure_after_r2SCAN": {"cell_angstrom": [10.5, 10.5, 30.0], "elements": "O Si O O O Si Si Si Si O O Si O O Si O O Si O O O Si O O O O O Si Si Si O O O O O Si O Si O Si O O O Si Si O O O Si Si O O Si O Si O O O O O O Si O O Si O O O O O O Si Hf O O Hf O Hf O Hf O O Hf O Hf O O O O O Hf Hf Hf O O Hf O O O Hf O Hf O Hf O O O O Hf Hf Hf Hf O Hf O O O Hf O O O O O Hf O Hf O O O O Hf O O O O Hf O O O O O Hf O O O Nb O O O O O O O P P O O O O O P O O P O P P O O O O Nb", "tags": "0001011010000111101011011110001101000101110000011001111010000110010101112222112111222211111122212211222211112211122221122121221111122111212222111111111111111111111111111111", "positions_angstrom": [[9.705, 2.914, 5.12], [5.353, 4.503, 6.531], [2.316, 9.972, 5.645], [6.466, 3.443, 10.263], [0.91, 6.389, 7.461], [8.877, 6.221, 11.879], [5.066, 10.317, 11.531], [0.956, 6.766, 5.862], [1.084, 6.956, 11.357], [6.154, 0.969, 7.727], [7.594, 1.298, 5.558], [10.492, 2.656, 8.271], [0.578, 3.699, 7.175], [7.568, 8.52, 10.141], [5.18, 2.581, 10.718], [1.318, 7.216, 9.776], [2.013, 9.998, 10.054], [9.18, 1.547, 5.897], [5.178, 10.032, 9.924], [6.654, 5.392, 6.152], [1.952, 2.996, 11.452], [2.074, 9.717, 11.654], [1.204, 1.643, 8.648], [0.773, 0.007, 12.295], [7.715, 7.238, 12.428], [5.569, 1.365, 11.716], [8.84, 4.673, 12.426], [7.882, 5.614, 7.157], [3.874, 9.891, 6.182], [2.011, 6.292, 8.646], [10.195, 7.136, 12.172], [6.29, 6.196, 9.774], [5.508, 2.968, 6.014], [1.166, 5.336, 11.486], [10.183, 0.298, 5.547], [0.75, 9.684, 6.11], [4.953, 0.424, 5.479], [7.653, 7.07, 9.449], [9.308, 1.839, 7.495], [1.312, 4.085, 10.431], [10.019, 0.263, 10.036], [4.359, 3.698, 11.532], [0.666, 5.363, 5.038], [6.073, 1.426, 6.161], [3.725, 6.947, 6.344], [9.153, 5.271, 6.313], [5.13, 4.514, 8.152], [2.223, 4.792, 9.256], [8.728, 3.159, 13.041], [10.303, 4.247, 5.854], [4.221, 5.457, 5.886], [10.437, 3.523, 9.688], [0.875, 0.109, 9.09], [8.677, 9.828, 12.124], [6.326, 4.664, 9.227], [3.804, 10.355, 7.746], [9.224, 1.904, 12.113], [2.442, 7.147, 5.408], [4.506, 8.368, 6.107], [0.769, 9.697, 7.744], [0.193, 8.203, 5.645], [7.529, 8.737, 11.775], [6.078, 9.285, 12.231], [7.91, 7.113, 7.808], [4.909, 0.551, 8.696], [2.037, 8.118, 11.964], [7.689, 4.542, 8.378], [4.422, 1.93, 9.437], [3.37, 6.848, 7.94], [3.545, 10.245, 12.122], [8.804, 6.216, 10.246], [9.798, 0.406, 11.66], [1.126, 6.765, 24.697], [1.118, 2.763, 23.128], [1.126, 5.288, 23.313], [4.624, 1.511, 24.709], [5.298, 8.12, 19.81], [2.601, 0.529, 20.228], [2.876, 5.614, 25.129], [0.91, 3.159, 20.691], [10.103, 6.138, 17.401], [0.6, 1.103, 20.831], [6.374, 4.174, 23.603], [6.376, 0.363, 25.135], [1.122, 1.508, 24.708], [8.122, 10.542, 23.314], [8.161, 1.536, 20.315], [7.02, 3.535, 18.409], [2.632, 9.359, 21.372], [1.927, 2.137, 18.993], [2.393, 6.165, 15.284], [4.638, 3.122, 21.064], [8.124, 6.764, 24.699], [4.621, 8.012, 23.121], [1.124, 10.543, 23.307], [8.1, 3.508, 20.321], [2.873, 2.805, 25.083], [8.119, 2.764, 23.123], [2.824, 6.426, 21.94], [1.184, 1.056, 17.454], [6.377, 8.054, 25.076], [8.123, 1.513, 24.707], [4.625, 10.539, 23.32], [2.874, 4.172, 23.607], [2.453, 5.105, 16.856], [5.707, 10.13, 18.752], [4.329, 1.353, 20.405], [8.29, 5.647, 19.827], [6.374, 9.426, 23.604], [9.873, 9.429, 23.593], [4.167, 8.692, 18.014], [3.17, 5.322, 18.642], [4.522, 5.0, 20.171], [4.625, 6.759, 24.704], [2.868, 8.057, 25.074], [9.866, 2.808, 25.085], [8.12, 8.014, 23.114], [1.61, 7.6, 21.078], [2.748, 3.539, 21.478], [9.875, 5.619, 25.127], [4.623, 5.288, 23.314], [4.718, 2.912, 14.136], [9.874, 8.059, 25.064], [4.679, 6.736, 21.23], [4.621, 2.76, 23.124], [2.873, 9.425, 23.599], [4.52, 6.28, 15.344], [9.781, 4.003, 21.491], [9.766, 9.131, 21.439], [6.594, 6.712, 21.572], [8.367, 7.377, 21.059], [9.875, 0.364, 25.125], [6.374, 5.613, 25.127], [9.853, 3.506, 19.069], [4.566, 6.59, 17.801], [9.446, 10.639, 20.134], [2.87, 0.362, 25.128], [6.464, 3.803, 21.47], [8.124, 5.291, 23.312], [1.126, 8.013, 23.11], [6.371, 2.805, 25.078], [9.872, 4.176, 23.608], [10.22, 0.212, 18.325], [2.965, 7.288, 19.487], [6.386, 3.019, 16.028], [3.162, 3.471, 12.983], [7.188, 3.075, 13.63], [3.886, 9.534, 16.112], [2.355, 7.88, 16.913], [0.616, 2.663, 16.324], [1.49, 10.182, 15.962], [7.762, 8.874, 19.692], [6.256, 9.818, 21.366], [6.112, 2.351, 14.558], [6.074, 3.892, 17.295], [10.339, 6.916, 20.372], [2.689, 10.122, 18.511], [2.969, 5.136, 13.552], [6.26, 0.91, 14.637], [2.235, 8.175, 14.566], [5.446, 6.59, 16.508], [1.7, 2.726, 14.124], [6.06, 7.942, 16.614], [2.47, 9.011, 15.819], [1.432, 4.942, 19.614], [6.269, 9.358, 19.937], [0.581, 3.38, 14.972], [6.451, 5.369, 16.738], [0.73, 4.89, 14.946], [4.627, 3.852, 17.703], [9.685, 3.053, 14.37], [10.07, 5.45, 18.974]]}, "notes_on_the_results": {"note": "This is one small cell. Its step scatters from cell to cell by 0.6 to 1.2 V, depending on the layer, so only the mean of many is a prediction. A state's shares are as the DFT code divides it among the atoms, and another division would give other shares. In 30 of the 114 cells in the mean, cutting 3 bonds or fewer would part the two films. The other 84 have a mean shift of −0.62 ± 0.10 V."}, "run_times": ["melt and quench of 2 cells with the learned potential PET-MAD, 64 runs (172 atoms): 2,128 to 6,033 s each on 4 vCPUs (AMD EPYC, Intel Xeon).", "r²SCAN relaxation, 127 runs (172 atoms): 105 to 955 s each on 16 vCPUs (AMD EPYC, Intel Xeon).", "HSE06 single point, 3 runs (172 atoms): 422 to 523 s each on 16 vCPUs (AMD EPYC, Intel Xeon)."]}